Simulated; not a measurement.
{"formula": "FeH2P3O10", "space_group": "P2_1/c", "property": "altermagnetism and spin splitting", "method": {"name": "r²SCAN+U (U = 2.5 eV on Fe)", "program": "dft", "known_error": "Its classing of a given order agreed with a second analysis for all 137 antiferromagnets in our tests, so it is as sure as the calculated order and structure."}, "notes": ["The remaining notes are on the crystal's structure and ground state.", "In our tests on oxides, the gap in r²SCAN with a U missed measured ones by 0.5 eV on average, and was about as often too wide as too narrow.", "r²SCAN+U can choose the wrong magnetic order, or give one to a crystal that really has none."], "values": {"is_altermagnet": false, "largest_spin_moment_within_a_sphere_μB": 4.05, "best_other_order_less_best_altermagnet_meV_per_magnetic_atom": -1.4}, "structure": {"cell": {"a": 7.408, "b": 8.845, "c": 12.386, "beta": 112.93}, "sites": [["Fe", "4e", 0.2516, 0.0687, 0.2065], ["H", "4e", 0.2211, 0.1426, 0.4419], ["H", "4e", 0.2426, 0.6779, 0.8876], ["P", "4e", 0.1441, 0.108, 0.7917], ["P", "4e", 0.2084, 0.62, 0.4765], ["P", "4e", 0.352, 0.1077, 0.6325], ["O", "4e", 0.0098, 0.1424, 0.0755], ["O", "4e", 0.0716, 0.5742, 0.7528], ["O", "4e", 0.2002, 0.2282, 0.3149], ["O", "4e", 0.2044, 0.0831, 0.5048], ["O", "4e", 0.2281, 0.0392, 0.7032], ["O", "4e", 0.2594, 0.0201, 0.9093], ["O", "4e", 0.3018, 0.5827, 0.6043], ["O", "4e", 0.3184, 0.7417, 0.9547], ["O", "4e", 0.3973, 0.2288, 0.1654], ["O", "4e", 0.4711, 0.5087, 0.8409]], "relaxed_in": "r²SCAN+U (U = 2.5 eV on Fe)", "starting_structure": "a calculated one from the Materials Project"}, "ground_state": {"method": "r²SCAN+U", "program": "dft", "energy_above_hull_meV_per_atom": 0, "magnetic_order": "antiferromagnetic"}, "notes_on_the_results": {"notes": ["In the calculated order, spins are opposed in all of the Fe–Fe pairs at 5.16 Å and in all at 5.58 Å. The real crystal's pattern can be another.", "It isn't an altermagnet, since an inversion takes one spin's atoms to the other's, which makes the two spins' bands the same at every k-point. Of the orders that were searched, the best altermagnet lies 1.4 meV per Fe higher. That compares the best order of each sort on the structure and k-points of the search's rougher runs, and so leaves out what each gains by relaxing."]}}